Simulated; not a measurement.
{"formula": "AgCuS", "space_group": "Pnma", "property": "surface energy and band edges", "of": {"face": "(0 1 0)", "termination": "AgCuS, with AgCuS at 1.99 Å beneath it as cut"}, "method": {"name": "r²SCAN on a slab, with HSE06 for the band edges that are marked so", "program": "dft", "known_error": "In our tests on ten faces, ionisation energies were on average 0.4 eV off in HSE06 and 0.8 in r²SCAN, and up to 1.1 and 1.7 too low (MgO), and seven faces' affinities 0.3 and 0.4 eV off on average, and up to 0.9 and 1.2; the surface energy is untested."}, "notes": ["The cut breaks 7.5 Cu–S (2.24 Å) bonds per nm², besides 14.9 Ag–Cu (2.87 to 2.95 Å) and 3.7 Ag–Ag (3.09 Å) contacts, for the two new faces together.", "The slab is bare and stoichiometric. A learned potential (PET-OMat) chose its cut and starting positions, from which r²SCAN relaxed it, with its middle held. A reconstruction may have been missed.", "The remaining notes are on the crystal's structure and ground state.", "A measured crystal that otherwise matches it is reported with a distortion to a lower symmetry, which the calculated one lacks.", "r²SCAN puts Cu's and Ag's filled d levels too high, so such a compound's gap is typically 0.6 to 1.1 eV too narrow, and can close."], "values": {"surface_energy_J_per_m2": 0.34, "ionisation_energy_eV": 4.97, "electron_affinity_eV": 4.32, "ionisation_energy_hse06_eV": 5.59, "electron_affinity_hse06_eV": 4.37, "gap_at_face_eV": 0.65, "tensile_surface_stress_averaged_over_directions_N_per_m": -0.3, "outer_atoms_move_out_from_slab_middle_A": {"Ag": -0.1, "Cu": -0.67, "S": 0.37}}, "structure": {"cell": {"a": 8.156, "b": 3.98, "c": 6.577}, "sites": [["Ag", "4c", 0.0127, 0.25, 0.1787], ["Cu", "4c", 0.24, 0.25, 0.8015], ["S", "4c", 0.2268, 0.25, 0.4519]], "relaxed_in": "r²SCAN", "starting_structure": "a measured one from the Crystallography Open Database", "slab": {"atoms": 60, "thickness_A": 19.9, "surface_cell": {"a": 6.58, "b": 8.16, "gamma": 90.0}}}, "ground_state": {"method": "r²SCAN", "program": "dft", "energy_above_hull_meV_per_atom": 17, "magnetic_order": "none"}, "notes_on_the_results": {"notes": ["The remaining notes are on the crystal's structure and ground state.", "The crystal's relaxation began in space group Pmc2_1 with 12 atoms in the primitive cell, and ended within 0.03 Å of the higher symmetry of space group Pnma."]}, "run_times": {"this_property": ["The learned potential PET-OMat, first guess at the structure, which DFT may not use (12 atoms): 6 s on 4 vCPUs (AMD EPYC).", "The learned potential PET-OMat, screening and relaxations of candidate slabs, 3 runs (at most 128 atoms): from 44 s (1 face) to 5.0 min (14 faces) on 16 vCPUs, summing to 6.7 min.", "r²SCAN relaxation in a fixed cell, 8 runs (cell with vacuum): from 22 s (24 atoms, 18 k-points, 4 steps) to 3.0 min (60 atoms, 12 k-points, 6 steps) on 16 vCPUs (Intel Xeon), summing to 9.0 min.", "r²SCAN single point, 8 runs (cell with vacuum): from 15 s (36 atoms, 6 k-points) to 91 s (60 atoms, 20 k-points) on 16 vCPUs (Intel Xeon), summing to 6.4 min.", "r²SCAN single point, 7 runs: from 23 s (12 atoms, 180 k-points) to 54 s (24 atoms, 32 k-points, cell with vacuum) on 4 vCPUs (Intel Xeon), summing to 4.0 min.", "r²SCAN single point with band energies, 4 runs (cell with vacuum): from 69 s (36 atoms, 32 k-points, bands at 26 k-points) to 5.0 min (60 atoms, 20 k-points, bands at 17 k-points) on 16 vCPUs (Intel Xeon), summing to 10 min.", "r²SCAN single point with band energies, 2 runs (12 atoms, bands at 1 k-point): 11 s (72 k-points) and 15 s (108 k-points) on 4 vCPUs (Intel Xeon).", "HSE06 single point with band energies (12 atoms, 72 k-points, bands at 2 k-points): 34 s on 16 vCPUs (AMD EPYC).", "HSE06 single point, 4 runs (cell with vacuum): from 93 s (24 atoms, 10 k-points) to 2.9 min (36 atoms, 6 k-points) on 16 vCPUs (Intel Xeon), summing to 8.8 min.", "Together these used 11 vCPU-hours.", "These runs were for 4 cuts of its faces together."]}}